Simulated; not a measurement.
{"formula": "YAlSi", "space_group": "I4_1md", "property": "orbital make-up of the electronic states", "method": {"name": "r²SCAN, with Löwdin's projections of the states", "program": "our DFT code", "known_error": "In our tests on 61 crystals, our DFT code and VASP agreed within 0.05 eV on a centre and 1 point on a share nine times in ten, but another choice of orbitals often changes a share by 10 to 60% of itself, and typically moves a centre by 0.1 eV, or by 0.3 for an early metal's d and 0.7 for a metal's p."}, "notes": ["Our DFT code projects the states on free atoms' orbitals, made orthogonal by Löwdin's method, and our own script averages over energy, so counts and shares are approximate.", "A shell's centre is the mean energy of the middle 80% of its filled states, over all its element's atoms, and its marks are the means around their 10% and 90% points. Its count includes its share of the bonds, so a formally empty shell has one too.", "Energies are from the Fermi level, and states are counted down to −17 eV. A shell may have gaps between its marks, so its centre is a mean and needn't be a level. Weight in a distant band can pull a mark far out, and the centre too.", "Densities of states are of both spins, and are converged to about 5%, except beside narrow peaks and in dips. Those at the Fermi level are averaged over about 0.1 eV, so beside a steep edge they take in its tail.", "The rest of the states lies in shells that aren't named, such as most elements' outer s, or in no orbital, as between the atoms. Most metals' empty p shells aren't projected on, so their neighbours' counts and shares take in part of that weight.", "The d shell of Y is wide enough to take in part of the neighbours' states, so its weight in the filled states and at the Fermi level can be too high."], "values": {"filled_shells": {"Y 4d": {"electrons_per_atom": 2.3, "centre_eV": -2.52, "lower_mark_eV": -7.3, "upper_mark_eV": -0.6}, "Al 3p": {"electrons_per_atom": 2.2, "centre_eV": -4.05, "lower_mark_eV": -9.3, "upper_mark_eV": -1.3}, "Si 3p": {"electrons_per_atom": 3.1, "centre_eV": -3.71, "lower_mark_eV": -6.5, "upper_mark_eV": -1.7}}, "states_at_the_fermi_level_per_eV_per_atom": 0.069, "mean_states_per_eV_per_atom_in_ranges_from_the_fermi_level": {"−1.5 to 0 eV": 0.29, "−0.3 to 0 eV": 0.13, "0 to 0.3 eV": 0.11, "0 to 1.5 eV": 0.47}, "shares_at_the_fermi_level_percent": {"Y 4d": 55, "Al 3p": 19, "Si 3p": 14, "the rest": 13}, "states_at_the_fermi_level_per_eV_per_atom_of_its_element": {"Y 4d": 0.11, "Al 3p": 0.038, "Si 3p": 0.029}}, "structure": {"cell": {"a": 4.107, "c": 14.436}, "sites": [["Y", "4a", 0, 0, 0], ["Al", "4a", 0, 0, 0.416], ["Si", "4a", 0, 0, 0.5809]], "relaxed_in": "r²SCAN", "starting_structure": "a calculated one from the Alexandria database"}, "ground_state": {"method": "r²SCAN", "program": "our DFT code", "energy_above_hull_meV_per_atom": 0, "magnetic_order": "none"}, "notes_on_the_results": {"notes": ["Within 1.5 eV of the Fermi level the density of states, per eV and atom and averaged over about 0.1 eV, is highest (0.64) at the upper end of that range. Within 1.5 eV of the Fermi level it is lowest (0.046) at +0.05 eV."]}, "run_times": {"this_property": ["Our DFT code, r²SCAN single point with density of states (6 atoms, 9×9×9 k-mesh, 17×17×17 k-mesh for the density of states): 17 s on 16 vCPUs (AMD EPYC)."]}}